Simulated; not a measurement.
{"formula": "Pd5Cu5Ag2", "space_group": "P-1", "property": "orbital make-up of the electronic states", "method": {"name": "r²SCAN, with Löwdin's projections of the states", "program": "our DFT code", "known_error": "In our tests on 61 crystals, our DFT code and VASP agreed within 0.05 eV on a centre and 1 point on a share nine times in ten, but another choice of orbitals often changes a share by 10 to 60% of itself, and typically moves a centre by 0.1 eV, or by 0.3 for an early metal's d and 0.7 for a metal's p."}, "notes": ["Our DFT code projects the states on free atoms' orbitals, made orthogonal by Löwdin's method, and our own script averages over energy, so counts and shares are approximate.", "A shell's centre is the mean energy of the middle 80% of its filled states, over all its element's atoms, and its marks are the means around their 10% and 90% points. Its count includes its share of the bonds, so a formally empty shell has one too.", "Energies are from the Fermi level, and states are counted down to −12 eV. A shell may have gaps between its marks, so its centre is a mean and needn't be a level. Weight in a distant band can pull a mark far out, and the centre too.", "Densities of states are of both spins, and are converged to about 5%, except beside narrow peaks and in dips. Those at the Fermi level are averaged over about 0.1 eV, so beside a steep edge they take in its tail.", "The rest of the states lies in shells that aren't named, such as most elements' outer s, or in no orbital, as between the atoms. Most metals' empty p shells aren't projected on, so their neighbours' counts and shares take in part of that weight."], "structure": {"cell": {"a": 4.6, "b": 4.724, "c": 8.926, "alpha": 80.72, "beta": 87.75, "gamma": 61.17}, "sites": [["Pd", "1a", 0, 0, 0], ["Pd", "2i", 0.0018, 0.7296, 0.7533], ["Pd", "2i", 0.3355, 0.8228, 0.4994], ["Cu", "1g", 0, 0.5, 0.5], ["Cu", "2i", 0.3292, 0.349, 0.0018], ["Cu", "2i", 0.3362, 0.5871, 0.2466], ["Ag", "2i", 0.3345, 0.0791, 0.7542]], "relaxed_in": "r²SCAN", "starting_structure": "a calculated one from the Alexandria database"}, "values": {"filled_shells": {"Pd 4d": {"electrons_per_atom": 9.5, "centre_eV": -2.5, "lower_mark_eV": -4.7, "upper_mark_eV": -0.7}, "Cu 3d": {"electrons_per_atom": 9.8, "centre_eV": -2.26, "lower_mark_eV": -3.8, "upper_mark_eV": -1.1}, "Ag 4d": {"electrons_per_atom": 9.8, "centre_eV": -4.75, "lower_mark_eV": -5.7, "upper_mark_eV": -2.2}}, "states_at_the_fermi_level_per_eV_per_atom": 0.31, "mean_states_per_eV_per_atom_in_ranges_from_the_fermi_level": {"−1.5 to 0 eV": 1.52, "−0.3 to 0 eV": 0.38, "0 to 0.3 eV": 0.3, "0 to 1.5 eV": 0.28}, "shares_at_the_fermi_level_percent": {"Pd 4d": 45, "Cu 3d": 14, "Ag 4d": 2, "the rest": 39}, "states_at_the_fermi_level_per_eV_per_atom_of_its_element": {"Pd 4d": 0.34, "Cu 3d": 0.1, "Ag 4d": 0.047}}, "ground_state": {"method": "r²SCAN", "program": "our DFT code", "energy_above_hull_meV_per_atom": 62, "magnetic_order": "none"}, "notes_on_the_results": {"notes": ["Within 1.5 eV of the Fermi level the density of states, per eV and atom and averaged over about 0.1 eV, is highest (2.52) at −1.10 eV. Within 1.5 eV of the Fermi level it is lowest (0.26) at the upper end of that range."]}, "run_times": {"this_property": ["Our DFT code, r²SCAN single point with density of states (12 atoms, 324 k-points, 2,048-point k-mesh for the density of states): 2.7 min on 16 vCPUs (Intel Xeon)."]}}